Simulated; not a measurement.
{"conductor": "Ir (fcc)", "boundary": "Σ7 (321)[-111] symmetric tilt boundary", "disorientation_deg": 38.2, "guest": "O", "series": ["The resistance that guests add to the Σ7 (321)[-111] symmetric tilt boundary of Ir (fcc)", "The resistance that O adds to conductors' grain boundaries"], "method": "Landauer transmission at zero bias between two semi-infinite perfect crystals, from plane-wave PAW DFT in our DFT code, in r²SCAN, PBEsol, LAK (the meta-GGA of Lebeda, Aschebrock and Kümmel) and PBEsol+SOC (with spin–orbit coupling), all on one structure. The junction's potential comes from a slab of 94 atoms, with about 15 Å or more of each crystal, k-points that span 38 Å or more, a Gaussian smearing of 0.1 eV and no search for lower electronic states. Each crystal's potential comes from a bulk run of its own. The plane waves fade out smoothly around 570 eV in r²SCAN, 510 eV in PBEsol, 570 eV in LAK and 510 eV in PBEsol+SOC. The conductance per area, G, is averaged over the electrons' energies at 300 K, with the atoms at rest, and is summed over 548 inequivalent k-points in r²SCAN, which the program refined. With G₁ and G₂ the perfect crystals' ballistic conductances, the specific resistance is 1/G − (1/G₁ + 1/G₂)/2, a formula that takes the arriving electrons' directions to be randomised. 1 fΩ m² is 10⁻¹⁵ Ω m². Those sizes and methods are of the cell with 3.62 guests per nm². The clean boundary has the same cutoffs, in its own repeat.", "structure_found_by": "The clean boundary is flat, ordered and at 0 K. 1,725 trials on interatomic potentials, ranked by the learned potential PET-MAD, proposed its forms. r²SCAN relaxed the best in a periodic bicrystal, whose boundaries are about 13 Å apart, and this is the lowest that ended soundly, or the simplest that ties with it. It was then set between two perfect crystals at r²SCAN's lattice, which were held at the offset of that bicrystal's grains, and r²SCAN relaxed the 19 Å between them again, in a slab with about 7 Å or more of each. At 1.21 guests per nm², a learned potential proposed the guest's sites, r²SCAN relaxed 8 of them, and the lowest sound one was taken. Each denser cell starts from that site in a smaller repeat, with no new search, so it needn't be the lowest form at its coverage, and whether it would form wasn't calculated. Every cell was relaxed as a bicrystal with guests at one of its two boundaries, whose grains could part and slide, and then between perfect crystals as the clean one was. The guests are an ordered array, and not a random one. The dilute guest had no moment over 0.1 μB, so no cell has spin.", "tests": "On 15 ordered grain boundaries in 11 conductors, 25 Å of each crystal in the slab changed the resistance by at most 0.5%. Relaxing a region about 10 Å thicker around each of those boundaries changed its resistance by at most 2%. As a second code, SIESTA with TBtrans repeated 200 of our smaller ordered boundaries in PBEsol, on the same structures and by the same formula. Of those, 95 had a guest, and 183 were drawn at random. It gave no result on 2 more. Our DFT code's whole resistance differed from SIESTA's by a median 1.3%, and by at most 20%. In seven null tests, in which the guest was the host's own atom in a shaken supercell, the resistance came within 1.5% of the clean boundary's, and our margin for a real change is twice that. Without the refined run, what the guests add in the main method moved by a median 0.2% of the clean boundary's resistance, and by at most 3%, in 51 cells of 19 cases. A null test at copper's coherent twin was then 3.6% off, so without that run the margin is 7% at a boundary that reflects under a tenth.", "lab_check": "We found no usable measurement of what a known amount of an impurity adds to a boundary's resistance. On elemental metals' clean boundaries this method missed its lab check, as in earlier studies, since real polycrystals resisted up to several times as much.", "the_dilute_site": {"about": "In r²SCAN, PBEsol and RPBE, on r²SCAN's structures, scaled to each method's lattice, at a fixed length and at 0 K. A negative energy favours the boundary over the guest's lowest site in the bulk. In 20 tests, twice the area moved such an energy by about 0.04 eV on average (3 to 6% of the mean size), and by 0.2 eV at most. The lab check above isn't of these energies.", "sort": "in place of Ir", "distance_from_the_boundary's_plane_A": 0.15, "segregation_energy_eV": {"r²SCAN": -1.12, "PBEsol": -1.32, "RPBE": -1.14}}, "by_coverage": [{"guests_per_nm2": 1.21, "guests'_spacing_along_their_rows_and_between_those_A": [8.6, 9.6], "doubts": ["Some of these results are doubtful; see the notes after them."], "results": {"r²SCAN": {"specific_resistance_fOhm_m2": 0.791, "conductance_per_fOhm_m2": 0.7751, "perfect_crystal's_ballistic_conductance_per_fOhm_m2": 2.0, "percent_of_channels_reflected": 61.3, "program's_estimate_of_the_k_sum's_error_in_the_conductance_percent": 1.0}, "PBEsol": {"specific_resistance_fOhm_m2": 0.76, "conductance_per_fOhm_m2": 0.7964, "perfect_crystal's_ballistic_conductance_per_fOhm_m2": 2.02, "percent_of_channels_reflected": 60.5, "program's_estimate_of_the_k_sum's_error_in_the_conductance_percent": 1.0}, "LAK": {"specific_resistance_fOhm_m2": 0.848, "conductance_per_fOhm_m2": 0.738, "perfect_crystal's_ballistic_conductance_per_fOhm_m2": 1.97, "percent_of_channels_reflected": 62.6, "program's_estimate_of_the_k_sum's_error_in_the_conductance_percent": 1.0}, "PBEsol+SOC": {"specific_resistance_fOhm_m2": 0.784, "conductance_per_fOhm_m2": 0.7651, "perfect_crystal's_ballistic_conductance_per_fOhm_m2": 1.91, "percent_of_channels_reflected": 60.0, "program's_estimate_of_the_k_sum's_error_in_the_conductance_percent": 0.9}}, "clean_boundary's_specific_resistance_fOhm_m2": {"r²SCAN": 0.755, "PBEsol": 0.724, "LAK": 0.816, "PBEsol+SOC": 0.743}, "added_resistance_fOhm_m2": {"r²SCAN": 0.036, "PBEsol": 0.036, "LAK": 0.031, "PBEsol+SOC": 0.041}, "added_as_percent_of_the_clean": {"r²SCAN": 5, "PBEsol": 5, "LAK": 4, "PBEsol+SOC": 5}, "agreement": "All 4 methods with a value have it raise the resistance, by 4% to 5%.", "in_r²SCAN": {"guest's_neighbours_within_1.25_times_its_shortest_bonds_A": {"Ir": [1.98, 1.99]}, "widening_over_the_clean_boundary_A": -0.02, "grains'_slide_from_the_start_A": 0.07, "largest_change_in_a_distance_under_3.5_A_from_the_start_A": 0.03, "guest's_Bader_charge_e": -0.82}, "notes_on_the_results": {"doubts": ["In r²SCAN and PBEsol and LAK and PBEsol+SOC this cell or the clean one lacks the second, refined self-consistent run, so their difference is less sure.", "In the transmission's longer slab r²SCAN leaves a force of 0.10 eV/Å on a relaxed atom."]}}, {"guests_per_nm2": 3.62, "guests'_spacing_along_their_rows_and_between_those_A": [4.7, 5.9], "doubts": ["Some of these results are doubtful; see the notes after them."], "results": {"r²SCAN": {"specific_resistance_fOhm_m2": 0.829, "conductance_per_fOhm_m2": 0.7533, "perfect_crystal's_ballistic_conductance_per_fOhm_m2": 2.0, "percent_of_channels_reflected": 62.4, "program's_estimate_of_the_k_sum's_error_in_the_conductance_percent": 0.9}, "PBEsol": {"specific_resistance_fOhm_m2": 0.802, "conductance_per_fOhm_m2": 0.7707, "perfect_crystal's_ballistic_conductance_per_fOhm_m2": 2.02, "percent_of_channels_reflected": 61.8, "program's_estimate_of_the_k_sum's_error_in_the_conductance_percent": 0.9}, "LAK": {"specific_resistance_fOhm_m2": 0.876, "conductance_per_fOhm_m2": 0.7232, "perfect_crystal's_ballistic_conductance_per_fOhm_m2": 1.97, "percent_of_channels_reflected": 63.4, "program's_estimate_of_the_k_sum's_error_in_the_conductance_percent": 0.9}, "PBEsol+SOC": {"specific_resistance_fOhm_m2": 0.835, "conductance_per_fOhm_m2": 0.736, "perfect_crystal's_ballistic_conductance_per_fOhm_m2": 1.91, "percent_of_channels_reflected": 61.5, "program's_estimate_of_the_k_sum's_error_in_the_conductance_percent": 0.9}}, "clean_boundary's_specific_resistance_fOhm_m2": {"r²SCAN": 0.755, "PBEsol": 0.724, "LAK": 0.816, "PBEsol+SOC": 0.743}, "added_resistance_fOhm_m2": {"r²SCAN": 0.074, "PBEsol": 0.078, "LAK": 0.06, "PBEsol+SOC": 0.092}, "added_as_percent_of_the_clean": {"r²SCAN": 10, "PBEsol": 11, "LAK": 7, "PBEsol+SOC": 12}, "agreement": "All 4 methods with a value have it raise the resistance, by 7% to 12%.", "in_r²SCAN": {"guest's_neighbours_within_1.25_times_its_shortest_bonds_A": {"Ir": [1.98, 2.01, 2.46]}, "widening_over_the_clean_boundary_A": -0.05, "grains'_slide_from_the_start_A": 0.31, "largest_change_in_a_distance_under_3.5_A_from_the_start_A": 0.15, "guest's_Bader_charge_e": -0.8}, "notes_on_the_results": {"doubts": ["In r²SCAN and PBEsol and LAK and PBEsol+SOC this cell or the clean one lacks the second, refined self-consistent run, so their difference is less sure."]}}], "the_boundary": {"about": "In r²SCAN, for the clean boundary in the periodic bicrystal. A bond joins atoms within 3.28 Å. An atom is disturbed if its neighbours lie, as a root mean square, over a tenth of the shortest bond from their places in either grain.", "lattice_constants_A": [3.845, 3.845, 3.845], "energy_J_m2": 1.521, "excess_volume_A3_per_A2": 0.28, "repeat's_area_A2": 27.7, "the_boundary's_plane_is": "a glide plane", "disturbed_atoms_per_nm2": 36.2, "net_bonds_missing_per_nm2": 28.9, "shortest_distances_A": {"bicrystal": {"Ir–Ir": 2.52}, "bulk": {"Ir–Ir": 2.72}}}, "structure_at_3.62_guests_per_nm2": {"guest's_place_among_the_atoms_between_counted_from_0": 17, "repeat_in_the_plane_A": [[4.4398, 4.1531, 0.0], [-2.2199, 4.1531, 0.0]], "lower_crystal": {"fills_the_heights_below_A": 3.23, "vectors_A": [[-2.2199, 4.1531, 0.0], [-4.4398, -4.1531, 0.0], [0.0, -2.6698, 0.5138]], "atoms_A": [["Ir", -0.55, 2.826, 6.569]]}, "atoms_between_A": [["Ir", 1.671, 2.239, 3.478], ["Ir", -0.56, 3.715, 4.013], ["Ir", -0.555, 1.052, 4.509], ["Ir", 1.662, 6.68, 5.031], ["Ir", 1.667, 4.02, 5.555], ["Ir", -0.557, 5.5, 6.038], ["Ir", -0.55, 2.831, 6.578], ["Ir", 3.898, 4.317, 7.072], ["Ir", 1.662, 5.784, 7.591], ["Ir", 1.675, 3.12, 8.117], ["Ir", -0.563, 4.602, 8.637], ["Ir", -0.544, 1.919, 9.153], ["Ir", 1.689, 7.576, 9.635], ["Ir", 1.666, 4.915, 10.127], ["Ir", 1.681, 2.228, 10.67], ["Ir", -0.542, 3.74, 11.137], ["Ir", 1.715, 6.672, 12.08], ["O", 3.462, 4.406, 12.437], ["Ir", 0.356, 2.233, 13.025], ["Ir", 0.277, 4.848, 13.405], ["Ir", 2.553, 3.551, 14.019], ["Ir", 2.6, 6.185, 14.56], ["Ir", 0.347, 0.53, 15.062], ["Ir", 0.35, 3.212, 15.515], ["Ir", 0.354, 5.883, 16.035], ["Ir", 2.557, 4.387, 16.574], ["Ir", 2.566, 7.059, 17.1], ["Ir", 0.344, 1.425, 17.602], ["Ir", 0.343, 4.089, 18.103], ["Ir", 2.568, 2.608, 18.619], ["Ir", 2.56, 5.273, 19.142], ["Ir", -1.877, 3.791, 19.652], ["Ir", 0.344, 2.306, 20.155], ["Ir", 0.346, 4.978, 20.681], ["Ir", 2.559, 3.493, 21.187], ["Ir", 2.567, 6.169, 21.71]], "upper_crystal": {"fills_the_heights_above_A": 21.963, "vectors_A": [[2.2199, -4.1531, 0.0], [4.4398, 4.1531, 0.0], [0.0, 2.6698, 0.5138]], "atoms_A": [["Ir", 2.568, 5.273, 19.137]]}}, "run_times": ["r²SCAN relaxation between two leads, in our DFT code (64 atoms): 19 s on one H200.", "r²SCAN relaxation of a bicrystal and its third vector, in our DFT code, 2 runs (144 atoms): 160 to 665 s each on 32 vCPUs (AMD EPYC 9755).", "r²SCAN relaxation between two leads, in our DFT code, 2 runs (64 to 192 atoms): 329 to 2,581 s each on 32 vCPUs (AMD EPYC 9755, Intel Xeon).", "r²SCAN transmission in our DFT code (282 atoms): 487 s on one H100.", "PBEsol transmission in our DFT code (282 atoms): 421 s on one H100.", "LAK transmission in our DFT code (282 atoms): 584 s on one H100.", "transmission in our DFT code, with no result as it ran out of memory: 196 s on one H100.", "PBEsol+SOC transmission in our DFT code, in which at least one calculation stopped for want of memory: 3 s on 32 vCPUs (AMD EPYC).", "PBEsol+SOC transmission in our DFT code, 3 runs (94 to 282 atoms): 257 to 6,096 s each on one H100.", "r²SCAN transmission in our DFT code, 2 runs (94 atoms): 1,528 to 1,820 s each on 32 vCPUs (AMD EPYC 9755, Intel Xeon).", "PBEsol transmission in our DFT code, 2 runs (94 atoms): 766 to 1,112 s each on 32 vCPUs (AMD EPYC, Intel Xeon).", "LAK transmission in our DFT code, 2 runs (94 atoms): 661 to 1,102 s each on 32 vCPUs (AMD EPYC).", "r²SCAN relaxation of a bicrystal and its third vector, in our DFT code, 2 runs (48 atoms): 71 to 161 s each on 16 vCPUs (Intel Xeon 6975P-C)."]}